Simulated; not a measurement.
{"formula": "SrLaON", "space_group": "R3m", "property": "electronic permittivity and Born charges", "method": {"name": "HSE06 perturbation theory, with the ions held, on the structure from r²SCAN", "program": "dft", "known_error": "In our tests of HSE06 on 19 crystals without moments, the electronic permittivity was typically 2% from the measured one, and at worst 35% too low."}, "notes": ["The indices and the reflectance, at normal incidence, hold well below the gap and above the vibrations, and the polarisability is by Clausius and Mossotti's relation. A single permittivity is a mean over directions, and the single index and the reflectance follow from the mean electronic permittivity. The principal indices are listed lowest first, and the birefringence is their spread.", "Tensors have x along a and y in the plane of a and b, and a Born tensor is that of the atom at its site's listed position, with a row for each direction of the field.", "The structure's stability wasn't tested in HSE06.", "The remaining notes are on the crystal's structure and ground state.", "The gap in r²SCAN is typically 20 to 30% too narrow, by our tests."], "caution": "Some of these results are doubtful; see the notes after them.", "structure": {"cell": {"a": 3.722, "c": 18.144}, "sites": [["Sr", "3a", 0, 0, 0], ["La", "3a", 0, 0, 0.4969], ["O", "3a", 0, 0, 0.2518], ["N", "3a", 0, 0, 0.7624]], "relaxed_in": "r²SCAN", "starting_structure": "a calculated one from the Alexandria database"}, "values": {"electronic_permittivity": 5.04, "refractive_index": 2.24, "principal_refractive_indices": [2.133, 2.299, 2.299], "birefringence": 0.166, "reflectance_below_the_gap": 0.147, "electronic_polarisability_Å3_per_formula_unit": 9.94, "electronic_permittivity_tensor": [[5.28, 0, 0], [0, 5.28, 0], [0, 0, 4.55]], "born_charges_e": [{"site": "Sr", "mean": 2.48, "tensor": [[2.33, 0, 0], [0, 2.33, 0], [0, 0, 2.78]]}, {"site": "La", "mean": 3.87, "tensor": [[4.33, 0, 0], [0, 4.33, 0], [0, 0, 2.94]]}, {"site": "O", "mean": -2.84, "tensor": [[-2.73, 0, 0], [0, -2.73, 0], [0, 0, -3.05]]}, {"site": "N", "mean": -3.51, "tensor": [[-3.93, 0, 0], [0, -3.93, 0], [0, 0, -2.68]]}]}, "ground_state": {"method": "r²SCAN", "program": "dft", "energy_above_hull_meV_per_atom": 29, "magnetic_order": "none"}, "notes_on_the_results": {"notes": ["Those differ slightly, which adds to the error of any difference between the runs, and can by itself fail a check.", "The field's first k-mesh was too coarse, so HSE06's response is from a finer one."]}, "run_times": {"this_property": ["HSE06 single point (4 atoms, 64 k-points): 3 s on 16 vCPUs (AMD EPYC).", "HSE06 DFPT permittivity and Born charges with their ground state (4 atoms, 64 k-points): 97 s on 16 vCPUs (Intel Xeon).", "HSE06 DFPT permittivity and Born charges with their ground state (4 atoms, 256 k-points, further k-points of its own for the field's response): 17 s on 16 vCPUs (AMD EPYC).", "Together these used 31 vCPU-minutes."]}}